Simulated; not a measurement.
{"formula": "Mn3RhTe8", "space_group": "R-3m", "property": "electric field gradients and quadrupole couplings", "method": {"name": "r²SCAN+rVV10", "program": "dft", "known_error": "In our tests on 74 crystals, none a known magnet or with a U, 83 quadrupole couplings lay typically 10% from the measured ones, but small ones can be far off, and in four salts with nearly degenerate d orbitals Fe's Mössbauer splittings were mostly 1.6 to 3 times too large."}, "notes": ["Spin–orbit coupling is left out, which can move the gradients at and beside Te. In our tests it moved some heavy elements' by next to nothing, and Bi's in Bi₂Se₃ by over half.", "The gradients are those of the magnetic state, whose order, uneven filling of the orbitals or slight distortion can give a site a gradient or an asymmetry that the structure's symmetry forbids.", "The remaining notes are on the crystal's structure and ground state.", "r²SCAN+rVV10 can give a metal moments that are too large, or that the real one lacks, and can choose the wrong order."], "caution": "Some of these results are doubtful; see the notes after them.", "values": {"sites": null}, "structure": {"cell": {"a": 7.676, "c": 18.774}, "sites": [["Mn", "9d", 0.5, 0, 0.5], ["Rh", "3b", 0, 0, 0.5], ["Te", "6c", 0, 0, 0.2482], ["Te", "18h", 0.1643, 0.8357, 0.5805]], "relaxed_in": "r²SCAN+rVV10", "starting_structure": "a calculated one from the Alexandria database"}, "ground_state": {"method": "r²SCAN+rVV10", "program": "dft", "energy_above_hull_meV_per_atom": 36, "magnetic_order": "ferromagnetic"}, "notes_on_the_results": {"notes": ["The gradients are for atoms at rest. Vzz is the tensor's principal value of largest size, in 10²¹ V/m², and η its asymmetry. C_Q is the size of eQVzz/h, for ⁵⁵Mn, which has spin 5/2 and Q = +330 mb (Stone, IAEA, INDC(NDS)-0833, 2021). A site's number counts its element's sites in the structure's order. None is given as a value, since a gradient at Mn didn't settle.", "The gradient at Mn didn't settle, since its Vzz of about −0.28 changes by 0.07 on a coarser mesh of k-points.", "Vzz at other sites: Rh +0.82, Te1 −4.21, Te2 +5.53.", "At another element's site that isn't called unsure, a coarser mesh of k-points may change the gradient by up to a quarter, or by 0.04 × 10²¹ V/m² where it is small."]}, "run_times": {"this_property": ["r²SCAN+rVV10 single point with electric field gradients, 2 runs (12 atoms, spin-polarised): 45 s (7×7×7 k-mesh) and 75 s (676 k-points) on 16 vCPUs (AMD EPYC)."]}}